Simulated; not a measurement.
{"formula": "SrNiF4", "space_group": "Cmc2_1", "property": "relaxed structure and formation energy", "method": {"name": "r²SCAN+U (U = 2.4 eV on Ni)", "program": "dft", "known_error": "On oxides and halides with a U in our tests, it missed measured formation enthalpies by 0.03 eV per atom and volumes by 1% on average. Its competing phases and elements may have used one too. Put on one zero, their energies agreed within 0.13 meV per atom in nine of ten, but about one magnetic run in fifty ended in another state."}, "notes": ["A learned potential took the relaxation's first steps, and DFT finished it. No distortion of lower symmetry was looked for, except any that an order of spins or orbitals brings, so the crystal may be unstable against one.", "The hull is built from a list of measured and predicted phases of these elements, in the same method. Most of those were relaxed by a learned potential and then loosely by DFT, which in a few left the potential's cell as it was.", "The energies of the metals with a U, and of O₂, F₂ and Cl₂, each have a shift that is fitted to measured formation enthalpies.", "In our tests on fluorides of Cr and Co, the method favoured the metal's higher valence by about 0.2 eV per metal atom, which bears on the energy above the hull.", "A label such as F1 counts that element's sites, in the structure's order.", "The formation energy is relative to fcc Sr (ferromagnetic in r²SCAN, unlike the real metal; the moments lower that metal by about 8 meV per Sr atom), Ni's fitted energy and F₂'s fitted energy.", "The relaxed crystal is itself among the listed phases, one from the Materials Project.", "Its gap is called direct or indirect in the zone of the magnetic cell, which is twice as large as the crystal's primitive cell and folds its bands.", "In our tests on five chlorides and bromides, the gap in r²SCAN with a U was up to 1.5 eV too narrow. We have tested no fluoride, whose gap may be several eV too narrow.", "r²SCAN+U can choose the wrong magnetic order, or give one to a crystal that really has none."], "structure": {"cell": {"a": 4, "b": 14.393, "c": 5.588}, "sites": [["Sr", "4a", 0, 0.1558, 0], ["Ni", "4a", 0, 0.4129, 0.0545], ["F", "4a", 0, 0.0863, 0.5695], ["F", "4a", 0, 0.2962, 0.2499], ["F", "4a", 0, 0.3364, 0.7624], ["F", "4a", 0, 0.4656, 0.3906]], "relaxed_in": "r²SCAN+U (U = 2.4 eV on Ni)", "before_relaxation": {"source": "a calculated one from the Materials Project", "space_group": "Cmc2_1", "cell": {"a": 4.022, "b": 14.524, "c": 5.649}, "sites": [["Sr", "4a", 0, 0.1558, 0], ["Ni", "4a", 0, 0.4133, 0.0537], ["F", "4a", 0, 0.0846, 0.573], ["F", "4a", 0, 0.2962, 0.2495], ["F", "4a", 0, 0.3375, 0.7629], ["F", "4a", 0, 0.4651, 0.3917]]}}, "values": {"formation_energy_eV_per_atom": -3.267, "energy_above_hull_meV_per_atom": 14, "band_gap_eV": 5.24, "gap_is_direct": true, "least_direct_gap_eV": 5.24, "density_g_per_cm3": 4.59, "volume_Å3_per_atom": 13.41, "magnetic_order": "antiferromagnetic", "kind_of_order_is_decided_in_this_method": true, "net_moment_μB_per_formula_unit": 0.0, "dimensions_of_bonding": 3, "is_polar": true, "nearest_neighbours_Å": {"Ni–F": 1.97, "Sr–F": 2.46}, "neighbours": {"Sr": "10 F (9 at 2.46 to 2.92 and 1 at 3.34 Å) and 2 Ni at 3.34 Å [1 more F at 3.51 Å]", "Ni": "6 F (2 at 1.97, 3 at 2.00 and 1 at 2.03 Å) [NiF₆ octahedron, angles 79 to 96°]", "F1": "2 Ni at 2.00 Å (175° apart) and 2 Sr at 2.61 and 3.34 Å", "F2": "1 Ni at 2.00 Å and 3 Sr (1 at 2.46 and 2 at 2.54 Å)", "F3": "1 Ni at 1.97 Å and 3 Sr (2 at 2.48 and 1 at 2.92 Å)", "F4": "2 Ni at 1.97 and 2.03 Å (140° apart) and 2 Sr at 2.73 Å"}, "shortest_distances_of_other_pairs_Å": {"Ni–Ni": 3.75}, "lowest_mixture_of_other_formulas": [{"formula": "NiF2", "space_group": "P4_2/mnm", "share_of_atoms": 0.5, "formation_energy_eV_per_atom": -2.309, "structure_is_from": "the Materials Project"}, {"formula": "SrF2", "space_group": "Fm-3m", "share_of_atoms": 0.5, "formation_energy_eV_per_atom": -4.254, "structure_is_from": "the Materials Project"}], "energy_above_that_mixture_meV_per_atom": 14}, "notes_on_the_results": {"notes": ["Through its 10 F, Sr shares faces with 2 Sr and 2 Ni, edges with 4 Sr and 3 Ni, and corners with 2 Sr and 2 Ni. Through its 6 F, Ni shares faces with 2 Sr, edges with 3 Sr, and corners with 2 Sr and 4 Ni (Ni–F–Ni 140 to 175°).", "Learned potentials relaxed some other structures of this formula and put them higher, and DFT didn't calculate them. The nearest is in space group I4/mcm, and is estimated to lie about 95 meV per atom higher.", "Occupations of the d shells' natural orbitals, out of 1 for each spin, with U = 2.4 eV on Ni: Ni, majority 1.00 × 4, 0.99 and minority 1.00 × 3, 0.11 × 2."]}, "run_times": {"relaxation_and_ground_state": ["r²SCAN+U single point, 12 runs: from 8 s (12 atoms, 48 k-points, light settings) to 94 s (12 atoms, 240 k-points, spin-polarised) on 4 vCPUs, summing to 6.0 min.", "r²SCAN+U single point (24 atoms, 24 k-points, spin-polarised, light settings): 18 s on 16 vCPUs (AMD EPYC).", "r²SCAN+U relaxation (12 atoms, 60 k-points, spin-polarised, 6 steps): 45 s on 4 vCPUs (Intel Xeon Platinum 8375C).", "r²SCAN+U relaxation (24 atoms, 36 k-points, spin-polarised, 5 steps): 15 s on 16 vCPUs (AMD EPYC).", "r²SCAN+U single point with band energies (24 atoms, 120 k-points, bands at 91 k-points, spin-polarised): 56 s on 16 vCPUs (AMD EPYC).", "r²SCAN+U single point with band energies (24 atoms, 120 k-points, bands at 22 k-points, spin-polarised): 2.0 min on 4 vCPUs (Intel Xeon 6975P-C).", "Together these used 59 vCPU-minutes."]}}